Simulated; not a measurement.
{"formula": "Ag2Au9Al4", "space_group": "P-3m1", "property": "electric field gradients and quadrupole couplings", "method": {"name": "r²SCAN", "program": "dft", "known_error": "In our tests on 74 crystals, 83 quadrupole couplings of various elements lay typically 10% from the measured ones, and within 25% four times in five, though small ones can be far off."}, "notes": ["Spin–orbit coupling is left out, which can move the gradients at and beside Au. In our tests it moved some heavy elements' by next to nothing, and Bi's in Bi₂Se₃ by over half."], "caution": "Some of these results are doubtful; see the notes after them.", "values": {"sites": null}, "structure": {"cell": {"a": 4.359, "c": 16.132}, "sites": [["Ag", "2d", "1/3", "2/3", 0.2677], ["Au", "1a", 0, 0, 0], ["Au", "2c", 0, 0, 0.1789], ["Au", "2c", 0, 0, 0.354], ["Au", "2d", "1/3", "2/3", 0.0826], ["Au", "2d", "1/3", "2/3", 0.4515], ["Al", "2d", "1/3", "2/3", 0.6119], ["Al", "2d", "1/3", "2/3", 0.8812]], "relaxed_in": "r²SCAN", "starting_structure": "a calculated one from the Alexandria database"}, "ground_state": {"method": "r²SCAN", "program": "dft", "energy_above_hull_meV_per_atom": 81, "magnetic_order": "none"}, "notes_on_the_results": {"notes": ["The gradients are for atoms at rest. Vzz is the tensor's principal value of largest size, in 10²¹ V/m², and η its asymmetry. C_Q is the size of eQVzz/h, for ¹⁹⁷Au, which has spin 3/2 and Q = +547 mb (Stone, IAEA, INDC(NDS)-0833, 2021). A site's number counts its element's sites in the structure's order. None is given as a value, since a gradient at Au didn't settle.", "At Au1, Vzz = −4.29 along c (towards a neighbouring Au) and η = 0, so ¹⁹⁷Au has C_Q = 56.7 MHz and its NQR line at 28.4 MHz. A coarser mesh of k-points changes it by 9%.", "At Au2, Vzz = −10.7 along c (towards a neighbouring Au) and η = 0, so ¹⁹⁷Au has C_Q = 141 MHz and its NQR line at 70.7 MHz.", "The gradient at Au3 didn't settle, since its Vzz of about +0.02 changes by 0.49 on a coarser mesh of k-points.", "At Au4, Vzz = +3.83 along c and η = 0, so ¹⁹⁷Au has C_Q = 50.6 MHz and its NQR line at 25.3 MHz. A coarser mesh of k-points changes it by 21%.", "The gradient at Au5 didn't settle, since its Vzz of about −1.80 changes by 0.69 on a coarser mesh of k-points.", "By Löwdin's projections, Au1's d orbitals hold 9.71 electrons, and dxy + dx²−y² − (dxz + dyz)/2 − dz² is 0.00, with z along the axis of Vzz; Au2's d orbitals hold 9.70 electrons, and dxy + dx²−y² − (dxz + dyz)/2 − dz² is −0.05, with z along the axis of Vzz; Au4's d orbitals hold 9.65 electrons, and dxy + dx²−y² − (dxz + dyz)/2 − dz² is −0.07, with z along the axis of Vzz. These counts move charge from anions to cations, so they compare only between sites with like neighbours, and to about 0.03 electron. A positive imbalance makes Vzz more positive, but uneven p orbitals, which aren't counted, often outweigh it.", "Vzz at other sites: Ag −1.05, Al1 +1.62, Al2 +3.59.", "At another element's site that isn't called unsure, a coarser mesh of k-points may change the gradient by up to a quarter, or by 0.04 × 10²¹ V/m² where it is small."]}, "run_times": {"this_property": ["r²SCAN single point with electric field gradients, 2 runs (15 atoms, 800 eV cutoff): 34 s (441 k-points) and 57 s (900 k-points) on 16 vCPUs (Intel Xeon).", "r²SCAN single point (15 atoms, 441 k-points): 21 s on 16 vCPUs (Intel Xeon).", "Together these used 30 vCPU-minutes."]}}